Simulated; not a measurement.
{"material": "amorphous SiO₂/largely crystalline HfO₂ with an oxide layer of 50% La and 50% Th", "family": "dipole layers between amorphous silica and largely crystalline hafnia", "design": {"dopant": "Th", "codopant": "La", "share": 50}, "added_cations_1e14_per_cm2": {"La": 3.63, "Th": 3.63}, "method": "Learned potentials made this structure. NEP89 quenched the two films, and PET-MAD relaxed them, and then, with every mass set to 25 u, melted the middle of the stack at 5000 K, held it at 3200 K for 4.5 ps, cooled it to 1400 K in 9 ps and then to 100 K, and relaxed it. r²SCAN at 500 eV (PAW, Γ point, dipole correction) then relaxed it for up to 12 steps, towards 0.12 eV/Å. Atoms tagged 0 stayed where the potentials put them, and those tagged 2 moved as one body. The undoped stacks' and crystalline oxides' values were calculated beforehand in the DFT code, with the same PAW files. A threshold shift is the vacuum step of a blank, which is the same stack with a layer of HfO₂, less this stack's.", "check_against_measurements": "This method missed its check: for six elements, differences between mean shifts were 0.32 V off, where 0.25 was allowed and predicting no change gives 0.44. That supports a large change's direction, and not its size. The other quantities are unchecked. No measured shift was compared for Th.", "limits": "There is no silicon channel, gate metal or fixed charge, and the layer was put at the interface by hand. The potentials have no explicit long-range electrostatics. PET-MAD's energies favour large dipoles more than r²SCAN's do, so it probably exaggerates differences between layers. The slab's free faces can set its gap. The melt's height is fixed by an assumed volume for each oxide, which the added thickness mostly repeats.", "note": "This is one small glass. Its step scatters from glass to glass by 0.6 to 1.2 V, depending on the layer, so only the mean of many is a prediction. A state's shares are as the DFT code divides it among the atoms, and another division would give other shares.", "zero_of_the_shifts": "The blank only adds HfO₂ to HfO₂, which should shift nothing, yet its vacuum step lies 0.26 ± 0.05 V from that of the stack with no layer, for an unknown cause. So the zero of these shifts is unsure by about that much, and those from the blank were mostly more negative than the measured ones.", "threshold_shift_of_all_cells_V": {"mean": -0.472, "standard_error": 0.069, "cells": 128, "mean_from_the_stack_with_no_layer": -0.207}, "r2SCAN": {"vacuum_step_hafnia_less_silica_eV": -0.778, "slab_gap_eV": 4.262, "highest_filled_state_shares": {"O": 0.96, "Si": 0.0, "Hf": 0.04, "La": 0.0, "Th": 0.0}, "lowest_empty_state_shares": {"O": 0.45, "Si": 0.02, "Hf": 0.11, "La": 0.27, "Th": 0.16}, "threshold_shift_V": -0.393, "largest_force_left_eV_per_angstrom": 0.082, "dopants": {"La": {"effective_coordination_number": 4.72, "oxygen_bond_angstrom": 2.384, "share_of_its_oxygens_on_Si": 0.28, "share_of_its_oxygens_on_Hf": 0.56}, "Th": {"effective_coordination_number": 5.7, "oxygen_bond_angstrom": 2.344, "share_of_its_oxygens_on_Si": 0.35, "share_of_its_oxygens_on_Hf": 0.52}}, "Si_O_Si_bridges": 42, "oxygens_on_one_Si": 12, "O_O_bonds": 0}, "structure_from_the_learned_potentials": {"cell_angstrom": [10.5, 10.5, 30.0], "elements": "O O O O O Si Si O O O O O O O Si O O Si O O O Si Si Si Si O O Si O O O Si O Si O O O O O O O Si O O O Si O Si O O Si Si O O Si O Si O O Si Si O O O Si O Si O O Si O Si Hf Hf Hf Hf Hf O O O O Hf O O Hf O Hf Hf Hf O O O O Hf O Hf O O O O O O O O O O O O O O O Hf Hf O Hf O Hf O O O Hf O Hf O O O O Hf O Hf O Hf Hf Hf O O O O O O O O O Hf O La O La O La O O Th O O O O O O Th Th Th O La O O", "tags": "1110111100111110000111101000101100000110110110000100000100101100011000012121212121222121221112221112222122112112122122121111221111112122122122111111111111111111111111", "positions_angstrom": [[7.64, 2.859, 16.992], [2.513, 7.7, 10.663], [2.45, 4.53, 10.076], [6.349, 4.383, 5.908], [7.015, 8.954, 9.49], [3.169, 7.018, 11.994], [2.927, 3.047, 10.641], [4.689, 6.511, 11.576], [3.03, 7.819, 6.261], [0.044, 4.913, 8.639], [10.373, 0.359, 10.014], [9.765, 5.334, 12.963], [1.471, 2.308, 10.486], [6.916, 4.999, 11.293], [6.606, 2.309, 15.856], [4.617, 9.996, 6.429], [5.6, 1.878, 5.915], [1.66, 4.864, 8.695], [2.139, 3.711, 7.663], [5.707, 3.575, 15.341], [7.239, 7.544, 11.605], [7.593, 3.589, 10.914], [2.473, 8.93, 9.612], [7.954, 4.515, 6.173], [6.211, 6.422, 11.008], [3.749, 8.804, 8.61], [10.024, 2.492, 7.594], [2.183, 3.877, 6.042], [6.496, 2.691, 10.178], [4.959, 3.397, 7.988], [3.209, 3.199, 12.196], [6.233, 5.125, 15.284], [3.728, 3.622, 5.612], [8.817, 10.15, 6.309], [9.662, 0.844, 5.577], [1.021, 2.878, 5.447], [1.15, 9.013, 8.607], [1.167, 8.553, 18.602], [6.232, 6.484, 9.386], [2.187, 6.271, 8.1], [3.323, 8.106, 13.222], [8.675, 4.25, 13.51], [5.723, 0.973, 8.387], [9.428, 8.499, 10.104], [2.333, 10.257, 10.59], [6.803, 7.678, 8.46], [1.872, 5.429, 5.634], [10.202, 9.527, 9.091], [5.679, 7.827, 7.291], [9.644, 3.179, 14.259], [5.149, 3.364, 6.36], [10.038, 2.383, 5.966], [9.385, 9.998, 7.81], [8.171, 4.303, 7.788], [5.798, 0.552, 6.805], [3.981, 2.118, 9.92], [9.48, 3.697, 8.536], [8.848, 3.365, 5.427], [8.226, 9.96, 11.981], [4.233, 8.568, 7.096], [7.977, 8.825, 10.86], [8.978, 3.435, 10.053], [7.244, 10.468, 6.426], [8.555, 5.945, 5.656], [9.135, 7.288, 6.376], [5.113, 5.99, 14.511], [5.347, 2.325, 9.125], [8.223, 7.359, 7.734], [0.26, 7.228, 6.553], [1.817, 6.752, 6.589], [8.934, 8.699, 5.574], [1.102, 0.784, 10.953], [0.973, 1.314, 24.137], [5.015, 4.897, 20.472], [3.568, 3.065, 23.052], [2.546, 10.132, 19.123], [8.816, 6.565, 23.029], [3.845, 3.024, 20.916], [2.451, 4.813, 22.757], [6.219, 6.457, 20.023], [7.696, 4.816, 22.744], [5.161, 1.287, 20.441], [4.938, 3.069, 24.526], [7.381, 10.059, 24.562], [6.233, 1.313, 24.148], [7.948, 10.068, 17.004], [3.569, 6.566, 23.05], [4.054, 7.545, 14.973], [8.814, 10.064, 23.028], [2.125, 3.062, 24.573], [2.28, 10.329, 16.964], [3.821, 8.467, 18.84], [10.204, 5.959, 16.144], [6.233, 4.814, 24.146], [10.183, 3.064, 24.504], [0.977, 4.812, 24.139], [5.397, 1.305, 16.351], [6.528, 5.807, 16.699], [1.222, 1.29, 18.863], [4.978, 1.321, 22.567], [4.978, 8.315, 22.565], [7.382, 6.565, 24.56], [2.124, 6.565, 24.566], [2.515, 7.062, 16.089], [7.697, 8.314, 22.741], [10.225, 1.318, 22.547], [6.388, 8.721, 18.658], [9.022, 2.959, 20.842], [10.226, 8.318, 22.549], [3.798, 4.729, 18.897], [6.53, 1.048, 18.852], [6.234, 8.312, 24.144], [10.48, 8.268, 20.427], [7.381, 3.066, 24.562], [0.977, 8.316, 24.137], [3.834, 6.626, 20.893], [3.566, 10.068, 23.049], [4.937, 10.068, 24.521], [9.127, 10.076, 20.973], [2.122, 10.065, 24.57], [7.836, 10.038, 19.433], [1.084, 6.559, 20.351], [7.876, 2.799, 19.021], [8.966, 4.52, 18.778], [10.184, 6.566, 24.503], [4.937, 6.566, 24.525], [1.071, 3.101, 20.666], [0.011, 1.314, 20.5], [3.817, 1.309, 18.944], [5.151, 8.293, 20.389], [2.362, 2.973, 17.164], [10.342, 4.825, 20.36], [8.814, 3.065, 23.029], [2.507, 3.036, 19.17], [2.45, 1.317, 22.754], [10.225, 4.813, 22.551], [9.167, 8.557, 18.863], [2.452, 8.318, 22.756], [4.976, 4.819, 22.566], [9.156, 1.144, 18.905], [10.181, 10.07, 24.503], [7.697, 1.314, 22.751], [9.119, 6.55, 20.826], [6.038, 10.026, 17.076], [0.672, 1.033, 12.509], [0.079, 3.718, 16.536], [7.417, 1.484, 14.727], [7.854, 6.602, 18.327], [6.356, 10.0, 20.839], [0.411, 7.072, 14.492], [1.767, 3.597, 14.75], [8.081, 3.147, 12.4], [9.213, 0.654, 13.776], [3.843, 10.088, 20.86], [0.084, 1.295, 15.752], [2.111, 5.963, 12.651], [6.275, 3.276, 20.112], [7.596, 5.035, 14.382], [5.213, 8.908, 15.729], [10.45, 10.089, 17.034], [1.132, 3.833, 12.809], [2.452, 6.594, 18.499], [1.104, 4.65, 18.667], [2.975, 1.645, 15.666], [10.036, 9.25, 14.919], [1.136, 10.023, 20.658]]}, "structure_after_r2SCAN": {"cell_angstrom": [10.5, 10.5, 30.0], "elements": "O O O O O Si Si O O O O O O O Si O O Si O O O Si Si Si Si O O Si O O O Si O Si O O O O O O O Si O O O Si O Si O O Si Si O O Si O Si O O Si Si O O O Si O Si O O Si O Si Hf Hf Hf Hf Hf O O O O Hf O O Hf O Hf Hf Hf O O O O Hf O Hf O O O O O O O O O O O O O O O Hf Hf O Hf O Hf O O O Hf O Hf O O O O Hf O Hf O Hf Hf Hf O O O O O O O O O Hf O La O La O La O O Th O O O O O O Th Th Th O La O O", "tags": "1110111100111110000111101000101100000110110110000100000100101100011000012121212121222121221112221112222122112112122122121111221111112122122122111111111111111111111111", "positions_angstrom": [[7.556, 2.331, 16.981], [2.512, 7.656, 10.671], [2.459, 4.506, 10.057], [6.349, 4.383, 5.908], [7.006, 8.948, 9.482], [3.159, 6.884, 11.969], [2.926, 3.03, 10.625], [4.678, 6.383, 11.511], [3.03, 7.819, 6.261], [0.044, 4.913, 8.639], [10.378, 0.346, 10.022], [9.73, 5.031, 13.093], [1.464, 2.276, 10.518], [6.965, 4.95, 11.285], [6.543, 1.807, 15.814], [4.617, 9.996, 6.429], [5.6, 1.878, 5.915], [1.66, 4.864, 8.695], [2.139, 3.711, 7.663], [5.614, 3.059, 15.315], [7.224, 7.49, 11.569], [7.598, 3.523, 10.914], [2.472, 8.89, 9.615], [7.954, 4.515, 6.173], [6.216, 6.347, 10.977], [3.749, 8.804, 8.61], [10.024, 2.492, 7.594], [2.183, 3.877, 6.042], [6.475, 2.672, 10.166], [4.959, 3.397, 7.988], [3.245, 3.157, 12.171], [6.1, 4.624, 15.272], [3.728, 3.622, 5.612], [8.817, 10.15, 6.309], [9.662, 0.844, 5.577], [1.021, 2.878, 5.447], [1.15, 9.013, 8.607], [1.194, 7.94, 18.536], [6.254, 6.451, 9.357], [2.187, 6.271, 8.1], [3.387, 7.887, 13.251], [8.644, 3.907, 13.568], [5.723, 0.973, 8.387], [9.429, 8.466, 10.072], [2.354, 10.225, 10.581], [6.803, 7.678, 8.46], [1.872, 5.429, 5.634], [10.202, 9.527, 9.091], [5.679, 7.827, 7.291], [9.612, 2.797, 14.254], [5.149, 3.364, 6.36], [10.038, 2.383, 5.966], [9.385, 9.998, 7.81], [8.171, 4.303, 7.788], [5.798, 0.552, 6.805], [3.945, 2.093, 9.87], [9.48, 3.697, 8.536], [8.848, 3.365, 5.427], [8.241, 9.872, 11.963], [4.233, 8.568, 7.096], [7.974, 8.766, 10.835], [8.979, 3.396, 10.041], [7.244, 10.468, 6.426], [8.555, 5.945, 5.656], [9.135, 7.288, 6.376], [5.021, 5.468, 14.416], [5.33, 2.317, 9.12], [8.223, 7.359, 7.734], [0.26, 7.228, 6.553], [1.817, 6.752, 6.589], [8.934, 8.699, 5.574], [1.122, 0.731, 10.958], [1.016, 0.658, 24.081], [5.057, 4.271, 20.413], [3.611, 2.408, 22.996], [2.589, 9.48, 19.082], [8.859, 5.908, 22.973], [3.872, 2.367, 20.863], [2.494, 4.157, 22.701], [6.261, 5.809, 19.921], [7.739, 4.159, 22.688], [5.176, 0.648, 20.388], [4.982, 2.412, 24.47], [7.424, 9.403, 24.506], [6.276, 0.657, 24.092], [7.997, 9.484, 16.885], [3.612, 5.91, 22.994], [4.032, 7.054, 14.927], [8.857, 9.408, 22.972], [2.168, 2.406, 24.517], [2.293, 9.747, 16.875], [3.835, 7.804, 18.796], [10.052, 5.566, 16.327], [6.276, 4.158, 24.09], [10.226, 2.408, 24.448], [1.02, 4.156, 24.083], [5.387, 0.731, 16.279], [6.313, 5.297, 16.704], [1.241, 0.636, 18.811], [5.021, 0.664, 22.511], [5.021, 7.658, 22.509], [7.425, 5.908, 24.504], [2.167, 5.909, 24.51], [2.489, 6.53, 16.032], [7.74, 7.658, 22.685], [10.268, 0.662, 22.491], [6.418, 8.104, 18.571], [9.045, 2.312, 20.79], [10.269, 7.662, 22.493], [3.809, 4.094, 18.866], [6.552, 0.407, 18.8], [6.278, 7.656, 24.088], [10.507, 7.633, 20.364], [7.424, 2.409, 24.506], [1.02, 7.659, 24.081], [3.888, 5.979, 20.85], [3.609, 9.411, 22.993], [4.98, 9.411, 24.465], [9.16, 9.431, 20.918], [2.166, 9.409, 24.514], [7.855, 9.391, 19.397], [1.118, 5.936, 20.274], [7.88, 2.165, 18.989], [8.99, 3.876, 18.728], [10.227, 5.909, 24.447], [4.98, 5.91, 24.469], [1.097, 2.456, 20.623], [0.036, 0.678, 20.452], [3.838, 0.672, 18.887], [5.198, 7.622, 20.317], [2.363, 2.389, 17.14], [10.362, 4.201, 20.314], [8.857, 2.409, 22.973], [2.536, 2.406, 19.138], [2.493, 0.661, 22.698], [10.268, 4.157, 22.495], [9.188, 7.937, 18.8], [2.495, 7.662, 22.7], [5.019, 4.163, 22.51], [9.168, 0.515, 18.85], [10.224, 9.414, 24.447], [7.74, 0.658, 22.695], [9.16, 5.908, 20.771], [6.102, 9.467, 17.026], [0.727, 0.905, 12.523], [0.058, 3.224, 16.564], [7.387, 1.078, 14.652], [7.922, 5.977, 18.148], [6.392, 9.34, 20.794], [0.383, 6.659, 14.639], [1.732, 3.306, 14.801], [8.042, 2.957, 12.359], [9.266, 0.331, 13.812], [3.876, 9.445, 20.797], [0.079, 0.852, 15.766], [2.094, 5.815, 12.607], [6.295, 2.618, 20.09], [7.532, 4.594, 14.475], [5.235, 8.326, 15.724], [10.48, 9.584, 17.04], [1.16, 3.615, 12.864], [2.461, 5.966, 18.41], [1.126, 4.024, 18.64], [2.958, 1.1, 15.623], [10.111, 8.841, 14.865], [1.171, 9.383, 20.614]]}, "run_times": ["melt and quench of 2 cells with the learned potential PET-MAD, 64 runs (166 atoms): 2,621 to 6,286 s each on 4 vCPUs (AMD EPYC, Intel Xeon).", "r²SCAN relaxation, 128 runs (166 atoms): 142 to 2,035 s each on 16 vCPUs (AMD EPYC, Intel Xeon).", "HSE06 single point, 4 runs (166 atoms): 445 to 639 s each on 16 vCPUs (AMD EPYC)."]}